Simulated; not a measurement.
{"formula": "MnPdIrO6", "space_group": "P-31c", "property": "band gap", "method": {"name": "HSE06, without phonons or spin–orbit coupling", "program": "dft", "known_error": "In our tests HSE06 and r²SCAN disagreed on which magnets are half-metals, as on Co₂MnSi and Co₂FeSi, and we have no test of one spin's gap against measurement."}, "notes": ["HSE06 exaggerates a metal's splitting of the spins, and can make a half-metal of one that really has no such gap, or no moments.", "The calculation keeps the crystal's symmetry, so it could miss a gap that needs orbitals or charges to order, or atoms to pair.", "Spin–orbit coupling, which is left out, can open a gap in a partly filled 4d or 5d shell.", "An atomic sphere holds only a third to three quarters of a 4d or 5d ion's spin.", "The remaining notes are on the crystal's structure and ground state.", "The magnetic orders were compared without spin–orbit coupling, which is strong on Ir, and can change which is lowest.", "r²SCAN+U can choose the wrong magnetic order, or give one to a crystal that really has none."], "caution": "The crystal's structure or ground state is in some doubt; see the notes after the results.", "structure": {"cell": {"a": 5.074, "c": 8.756}, "sites": [["Mn", "2b", 0, 0, 0], ["Pd", "2c", "1/3", "2/3", 0.25], ["Ir", "2d", "2/3", "1/3", 0.25], ["O", "12i", 0.0084, 0.3523, 0.6283]], "relaxed_in": "r²SCAN+U (U = 1.7 eV on Mn)", "starting_structure": "a calculated one from the Alexandria database"}, "values": {"band_gap_eV": 0.0, "gap_of_one_spin_eV": 3.04, "sizes_of_the_largest_moments_within_atomic_spheres_μB": {"Mn": 3.92, "Ir": 1.0, "O": 0.17, "Pd": 0.1}}, "ground_state": {"method": "r²SCAN+U", "program": "dft", "energy_above_hull_meV_per_atom": 121, "band_gap_eV": 0.0, "band_gap_with_spin_orbit_eV": 0.0, "magnetic_order": "ferrimagnetic", "kind_of_order_is_decided_in_this_method": false}, "notes_on_the_results": {"notes": ["The valence and conduction bands overlap, by at least 0.09 eV.", "It is a half-metal in HSE06: the minority spin has a gap of 3.04 eV, with the Fermi level about 1.1 eV above the gap's lower edge.", "In r²SCAN+U it is a half-metal too.", "The remaining notes are on the crystal's structure and ground state.", "The crystal comes out as a metal with its U, which suits insulators: a U favours moments, and an order of charges or orbitals that would open a gap can be missed."]}, "run_times": {"this_property": ["HSE06 single point with band energies, 2 runs (18 atoms, 75 k-points, bands at 12 k-points, spin-polarised): 65 to 70 s each on 16 vCPUs (AMD EPYC).", "PBEsol+U single point, 7 runs (18 atoms, 18 k-points, spin-polarised): 8 to 19 s each on 4 vCPUs (Intel Xeon), summing to 89 s.", "PBEsol+U search for the lowest filling of the orbitals (18 atoms, 18 k-points, spin-polarised, light settings): 14 s on 4 vCPUs (Intel Xeon).", "Together these used 43 vCPU-minutes."]}}